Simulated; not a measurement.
{"formula": "BaB12H12", "space_group": "P31c", "property": "Seebeck coefficient against doping and temperature", "of": {"carriers": "electrons"}, "method": {"name": "Boltzmann equation at a constant relaxation time, on r²SCAN's bands with spin–orbit coupling", "program": "The DFT code and BoltzTraP2 26.3.1", "known_error": "In our only tests with gaps over 1 eV in r²SCAN, on three oxides and TiCoSb, whose gaps reach 2.2 eV, it fell short of all 14 measured coefficients, typically by a third. Our checks add no k-points between the lines that a note describes, so a value can occasionally be off by several times what they show, above all where many bands cross near an edge, as in a supercell."}, "notes": ["Each mass is that of one parabolic band with as many electrons and the same conductivity or Seebeck coefficient.", "The values without an axis are for grains of all orientations side by side.", "While one sign of carrier conducts, the coefficient depends on how the relaxation time changes with energy, and not on its length. The second set of values has scattering in proportion to the density of states, which in doped crystals missed measurements by more, nearly always falling short, and sometimes had the wrong sign.", "Doping only moves the Fermi level in the static crystal's bands, which is crude at 10²¹ per cm³. Phonon drag and polarons are left out, and whether the crystal can be so doped or so heated isn't calculated.", "The remaining notes are on the crystal's structure and ground state.", "The gap in r²SCAN is typically 20 to 30% too narrow, by our tests."], "caution": "Some of these results are doubtful; see the notes after them.", "values": {"net_doping_per_cm3": [1e+18, 1e+19, 1e+20, 1e+21], "seebeck_coefficient_microvolt_per_K": {"300 K": [-468, -278, -144, -113], "600 K": [-688, -492, -307, -168], "900 K": [-778, -580, -385, -206]}, "seebeck_coefficient_with_scattering_by_density_of_states_microvolt_per_K": {"300 K": [-387, -194, -26, 71], "600 K": [-544, -346, -154, 2], "900 K": [-632, -434, -238, -62]}, "seebeck_coefficient_by_axis_microvolt_per_K": {"a": {"300 K": [-454, -263, -126, -140], "600 K": [-695, -498, -318, -193], "900 K": [-796, -598, -404, -227]}, "c": {"300 K": [-490, -300, -164, -90], "600 K": [-680, -483, -294, -136], "900 K": [-751, -553, -356, null]}}, "conductivity_over_relaxation_time_1e18_per_ohm_m_s": {"300 K": [0.025, 0.24, 1.5, 6.3], "600 K": [0.0085, 0.084, 0.77, 5.3], "900 K": [0.0053, 0.053, 0.52, 4.4]}, "conductivity_over_relaxation_time_by_axis_1e18_per_ohm_m_s": {"a": {"300 K": [0.023, 0.21, 1.2, 4.5], "600 K": [0.0071, 0.07, 0.64, 4.5], "900 K": [0.0048, 0.048, 0.47, 4.1]}, "c": {"300 K": [0.03, 0.29, 2.1, 9.9], "600 K": [0.011, 0.11, 1.0, 6.8], "900 K": [0.0064, 0.064, 0.62, null]}}, "fermi_level_above_the_conduction_band_bottom_eV": {"300 K": [-0.08, -0.01, 0.06, 0.15], "600 K": [-0.27, -0.15, -0.03, 0.11], "900 K": [-0.49, -0.31, -0.13, 0.06]}, "conductivity_mass_in_electron_masses": {"300 K": [1.1, 1.2, 1.8, 4.5], "600 K": [3.3, 3.4, 3.7, 5.3], "900 K": [5.3, 5.3, 5.4, 6.4]}, "seebeck_mass_in_electron_masses": {"300 K": [0.82, 0.86, 1.2, 4.2], "600 K": [2.3, 2.3, 2.5, 3.6], "900 K": [3.0, 3.0, 3.1, 3.4]}, "highest_power_factor_over_relaxation_time_1e10_W_per_m_K2_s": {"300 K": 8.0, "600 K": 15, "900 K": 19}, "doping_at_that_power_factor_per_cm3": {"300 K": 1e+21, "600 K": 1e+21, "900 K": 1e+21}, "seebeck_coefficient_at_that_power_factor_microvolt_per_K": {"300 K": -113, "600 K": -168, "900 K": -206}, "gap_of_these_bands_eV": 6.26}, "structure": {"cell": {"a": 7.292, "c": 11.776}, "sites": [["Ba", "2b", "1/3", "2/3", -0.0003], ["B", "6c", 0.0848, 0.4711, 0.3477], ["B", "6c", 0.1365, 0.7194, 0.4023], ["B", "6c", 0.1797, 0.5448, 0.4887], ["B", "6c", 0.2121, 0.6998, 0.2613], ["H", "6c", 0.0016, 0.7596, 0.9223], ["H", "6c", 0.0739, 0.4586, 0.5706], ["H", "6c", 0.0902, 0.4223, 0.8249], ["H", "6c", 0.1243, 0.7243, 0.1816]], "relaxed_in": "r²SCAN", "starting_structure": "a calculated one from the Materials Project"}, "ground_state": {"method": "r²SCAN", "program": "dft", "energy_above_hull_meV_per_atom": 0, "magnetic_order": "none"}, "notes_on_the_results": {"notes": ["The bands have a gap of 6.26 eV, against a gap of 6.26 eV without spin–orbit coupling.", "Within 0.3 eV of their bottom, the conduction bands have minima at Γ (one valley), at a point near k = (0.08, 0.07, 0.03) (one valley, 0.17 eV higher), at a point near k = (0.1, 0.08, 0.03) (one valley, in one spin–orbit branch, 0.20 eV higher), at Γ (one valley, in one spin–orbit branch, 0.21 eV higher) and further off at other points. Here k is in the reciprocal axes of the conventional cell. Valleys with a barrier of under 15 meV between them count as one. Where the coupling parts the spins, a valley that is named for a point may lie beside it. Where two bands cross, the interpolation can make the crossing look like a valley.", "The sums count the calculated bands' states within 1.2 eV of the band edges, with BoltzTraP2's limit on the Fermi function's argument (fd._FD_XMAX) set to 60. For the second set, our script finds the mean squared velocity at each energy in bins of 0.005 meV, on up to eight randomly shifted k-meshes.", "BoltzTraP2 interpolated the bands from 98 k-points that symmetry leaves distinct, and misses further points near the edges by about 3 meV. The crystal's lattice planes lie up to 11.8 Å apart, so each k-point near a band edge was put on a line of 12 across the zone, at right angles to those planes. As a check, the sums were repeated with lines of half as many, and with a Fourier series that is smoother from one line to the next, each time with other random shifts. That changes the given tables of Seebeck coefficients and conductivities by 5% or less, with a coefficient's size taken as at least 86 μV/K and at most 500. Any that it changes by over 5%, or doesn't give, is null, as is an axis's coefficient wherever its conductivity is. So is any mass or power factor that rests on one, or itself changes by over 10%, or whose best doping isn't settled.", "The highest power factor is sought among the dopings of 10¹⁷ to 10²¹ per cm³ that give the coefficient the carriers' own sign, and leave the Fermi level within 0.5 eV of the gap. At 300, 600 and 900 K it is still rising at one of those limits."]}, "run_times": {"this_property": ["r²SCAN+SOC single point with band energies, 2 runs (50 atoms, 32 k-points): 33 s (bands at 16 k-points) and 1.8 min (bands at 45 k-points) on 16 vCPUs (Intel Xeon).", "r²SCAN+SOC single point with band energies (50 atoms, 32 k-points, bands at 79 k-points): 98 s on 16 vCPUs (Intel Xeon).", "BoltzTraP2, band interpolation and Boltzmann transport, 3 runs (50 atoms, 58 bands): from 41 s to 42 s (both of those: 98 irreducible k-points) on 4 vCPUs (AMD EPYC), summing to 2.1 min.", "BoltzTraP2, band interpolation and search for valleys (50 atoms, 58 bands, 25 irreducible k-points): 2 s on 4 vCPUs (AMD EPYC).", "Together these used 72 vCPU-minutes."]}}